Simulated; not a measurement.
{"property": "core-level binding energies and their shifts (XPS)", "surface": "AlN(0001), with NH₂ on three in four of the top Al atoms and NH₃ on the rest", "species": "Si2Cl6 (hexachlorodisilane), after a reaction on the surface. It is split into Cl5H2NSi2 (with NH2 from the slab, with no bond to the surface) and Cl (bonded to the surface's Al). Within the adsorbate 1 Si–Cl bond opened. Within the slab 1 Al–N bond opened.", "structure_from": "r²SCAN+rVV10 in our DFT code relaxed it, after a search with a learned potential. That search was for the whole adsorbate and met this product on the way, so other products may lie lower, and the barrier to it wasn't calculated. In that functional it lies at -1.46 eV from the clean slab and the free adsorbate.", "series": ["Core levels of the products of the adsorption of Si2Cl6 on NHx-ended nitrides, changing the nitride"], "slab": "The slab was cut from the bulk crystal, with 4 bilayers, and H on three in four of the back's N atoms, which fills its bands. The lowest 2 bilayers and those H are held. The best arrangements from annealing with the learned potential PET-MAD-S were at most 0.01 eV lower in DFT. Here its cell has 60 N, 48 Al, 36 H, 2 Si and 6 Cl in all, on 1.00 nm², which makes 1.00 of the added species per nm². The slab is undoped, so the field of the crystal's spontaneous polarisation isn't screened by carriers. Its lowest empty level lies at its back, which narrows its gap and can take an adsorbate's electron.", "definition": "A binding energy is the energy that takes one electron out of that atom's core shell, with the other electrons relaxed and the nuclei held, as in the main line of an X-ray photoelectron spectrum (XPS). It counts from the clean face's vacuum level, with the substrate's own lines held where they are on the clean face, as spectra are aligned in practice. A measured spectrum counts from the sample's Fermi level, and so lies several eV lower, so it's the distances between the lines here, the substrate's included, that compare with one. A shift is this line less the other, so that a positive one is a higher binding energy. Its initial-state part is the change in the depth of the shell's Kohn–Sham level without a hole, and its final-state part is the rest, which is negative where the hole is better screened. Satellites, multiplets and vibrations are left out.", "method": "Plane-wave PAW DFT in VASP 6.6.1, in r²SCAN, HSE06 and PBEsol, all on that one structure, with a cutoff of 450 eV, real-space projectors, Gaussian smearing of 0.05 eV, the Γ point, and the Coulomb kernel cut off across the vacuum. The PAW files are N_GW, Al_GW, H, Si_GW and Cl_GW. Each energy is the difference of two self-consistent total energies, with and without the hole (ΔSCF). The hole is spherical and has no spin, and the rest of the core is frozen. The runs have no spin. The electron leaves the slab. Our own classical correction turns the thin slab, with a hole in every cell, into a thick solid with one hole. It treats the hole as a charge in a layered dielectric (after Komsa and Pasquarello, Phys. Rev. Lett. 110, 095505, 2013), whose permittivity is the slab's own answer to a field in r²SCAN. With a hole the bands' fillings are held, with few or no empty bands, so VASP's warnings of too few bands and of their order are expected. The energy is minimised until a step gains under 3 meV, or for at most 16 steps (twice, if those still gain over 30), in PBEsol from the ground state's orbitals, and then in each other functional from the last one's. That aims at the state which grows out of the ground state, though where the hole pulls an empty level down, electrons can drift into it. Charges are Bader's, from critic2, and count the hole's own. They're only a rough guide to a shift, since a hole makes its atom's basin swell, and the border between two atoms of one element moves easily. So a species' gain of Bader electrons overstates what the hole draws from the slab, most of all where its atom is bonded to the surface. A bond here is a distance within about 0.4 Å of the sum of two covalent radii.", "scale": "The calculation gives only differences, so each functional is made to match one measured line of each element, which no shift depends on: Si 2p3/2 at 107.1 eV in SiH4 gas (our estimate from the 107.3 eV that Ozaki et al., 2016 give for Si 2p, which we take for the doublet's centre); Cl 2p3/2 at 207.39 eV in HCl gas (as given by Beach, 1985); Al 2p3/2 at 72.7 eV from the Fermi level in aluminium (as given by Preobrajenski et al., 2021), with HSE06 made to match r²SCAN on AlCl3 gas instead; N 1s at 405.52 eV in NH3 gas (as given by Jana and Herbert, 2023). ", "known_errors": "Our lab check was on OH, water and small molecules on oxides, half of them on TiO₂. r²SCAN missed 14 measured shifts between two lines of one element in one sample by 0.30 eV on average, or 11% of their mean size (HSE06 by 0.31 eV and PBEsol by 0.29 eV), and by 1.1 at most, and had the right sign in 14 of the 14 of 0.2 eV or more. It missed 4 distances between lines of unlike elements by 0.34 eV on average, or 0.16% (HSE06 by 0.26 eV and PBEsol by 0.53 eV), and by 0.5 at most. That met our own marks. It had no case like this one, with such a species on this sort of substrate, so these values' errors may be larger. The scale of Al is set in a metallic crystal, and carries over to other materials less well. On such scales r²SCAN's binding energies of gases were off from measurements by -0.1 to +0.1 eV for Sn, -1.2 to -0.3 eV for Ti, -1.1 to -0.3 eV for Cr, +0.3 to +0.4 eV for Fe and +0.2 to +0.9 eV for Co (at most 0.3%), and no other element was tested. A distance between such a line and another element's has that error too, and shifts between like compounds should be surer. On the molecules by which we chose the PAW files, r²SCAN's shifts differed on average from those of all-electron PySCF, whose whole core relaxes, by 0.18 eV for Si (7%; 6 molecules; 0.11 eV in the final-state part alone), 0.09 eV for Cl (3%; 7 molecules; 0.03 eV in the final-state part alone), 0.15 eV for Al (6%; 6 molecules; 0.09 eV in the final-state part alone) and 0.04 eV for N (1%; 8 molecules; 0.02 eV in the final-state part alone). In tests on a few insulators and semiconductors, a line moved by 0.03 eV on average and 0.16 at most with the holes twice as far apart, at the same coverage (21 holes, in PBEsol); by 0.03 eV on average and 0.10 at most with a thicker slab (9 holes, in PBEsol); by 0.01 eV on average and 0.08 at most with a finer k-mesh (15 holes, in PBEsol); by 0.03 eV on average and 0.13 at most with a cutoff of 600 eV and exact projectors (9 holes, in r²SCAN). Between our thin slabs of one compound, the distance of the substrate's own lines from each other varies by up to about 0.4 eV (0.7 in SrTiO₃). No shift of a surface species from a free molecule was checked against measurements, and such a one also has the error of the face's vacuum level. The lines are for this coverage, and include the field of the species in the other cells. In three PBEsol tests outside metals, a quarter of the coverage moved a line by 0.14 to 0.37 eV, or 14 to 27% of the species' change to the vacuum level. A line also depends on its structure: bonds 0.02 Å shorter moved one molecule's Hf 4f by 0.22 eV.", "substrate": {"about": "Its own lines are of a hole on one atom near the clean slab's middle, which is only 6 Å under its outermost atoms, moved by their initial-state shifts to the mean of that element's atoms there.", "doubt": "This polar slab has a field of its own, which tilted the inner levels by about 0.38 eV a bilayer in a PBEsol test of one ending. That lowers the top's lines against the substrate's own by roughly 0.55 eV, which isn't taken out, and can be most of a shift.", "binding_energy_eV": {"Al 2p3/2": {"r²SCAN": 77.44, "HSE06": 77.35, "PBEsol": 77.28}, "N 1s": {"r²SCAN": 400.7, "HSE06": 400.76, "PBEsol": 400.84}}, "standard_deviation_of_those_atoms'_levels_in_r²SCAN_eV": {"Al": 0.2, "N": 0.01}, "electronic_permittivity_in_the_slab's_middle_in_r²SCAN": 4.3, "change_of_the_vacuum_level_from_the_clean_face's_in_r²SCAN_eV": 1.02}, "lines": [{"line": "Si 2p3/2", "atom": "Si1", "which_is": "Si in Cl5Si2, bonded to 2 Cl and Si, and to N of the surface", "atoms_like_it_with_itself": 1, "bond_lengths_ang": {"Cl": [2.04, 2.06], "Si": [2.36], "surface N": [1.68]}, "height_over_the_clean_face's_outermost_heavy_atom_ang": 3.9, "binding_energy_eV": {"r²SCAN": 106.76, "HSE06": 106.87, "PBEsol": 106.6}, "shifts": [{"from": "free Si2Cl6's Si bonded to 3 Cl and Si", "eV": {"r²SCAN": -2.42, "HSE06": -2.43, "PBEsol": -2.45}, "initial-state_part_in_r²SCAN_eV": -1.69, "final-state_part_in_r²SCAN_eV": -0.73}], "in_r²SCAN": {"bader_charge_without_and_with_the_hole_e": [2.46, 1.62], "species'_gain_of_bader_electrons_with_the_hole": 0.31, "correction_for_the_hole's_images_already_included_eV": 4.17}}, {"line": "Cl 2p3/2", "atom": "Cl2", "which_is": "Cl, bonded to Al of the surface", "atoms_like_it_with_itself": 1, "bond_lengths_ang": {"surface Al": [2.23]}, "hydrogen_bonds": ["accepted from N, 2.29 Å from the H", "accepted from N, 2.49 Å from the H", "accepted from N, 2.38 Å from the H", "accepted from N, 2.45 Å from the H"], "height_over_the_clean_face's_outermost_heavy_atom_ang": 0.3, "binding_energy_eV": {"r²SCAN": 202.95, "HSE06": 202.91, "PBEsol": 202.97}, "shifts": [{"from": "free Si2Cl6's Cl bonded to Si", "eV": {"r²SCAN": -3.5, "HSE06": -3.55, "PBEsol": -3.45}, "initial-state_part_in_r²SCAN_eV": -2.22, "final-state_part_in_r²SCAN_eV": -1.28}], "in_r²SCAN": {"bader_charge_without_and_with_the_hole_e": [-0.81, -0.04], "species'_gain_of_bader_electrons_with_the_hole": 0.17, "correction_for_the_hole's_images_already_included_eV": 3.66}}, {"line": "Si 2p3/2", "atom": "Si3", "which_is": "Si in Cl5Si2, bonded to 3 Cl and Si", "atoms_like_it_with_itself": 1, "bond_lengths_ang": {"Cl": [2.04, 2.05, 2.05], "Si": [2.36]}, "height_over_the_clean_face's_outermost_heavy_atom_ang": 4.1, "binding_energy_eV": {"r²SCAN": 107.33, "HSE06": 107.45, "PBEsol": 107.15}, "shifts": [{"from": "free Si2Cl6's Si bonded to 3 Cl and Si", "eV": {"r²SCAN": -1.85, "HSE06": -1.85, "PBEsol": -1.9}, "initial-state_part_in_r²SCAN_eV": -1.02, "final-state_part_in_r²SCAN_eV": -0.83}], "in_r²SCAN": {"bader_charge_without_and_with_the_hole_e": [1.96, 1.35], "species'_gain_of_bader_electrons_with_the_hole": 0.12, "correction_for_the_hole's_images_already_included_eV": 4.18}}, {"line": "Cl 2p3/2", "atom": "Cl4", "which_is": "Cl in Cl5Si2, bonded to Si", "atoms_like_it_with_itself": 5, "bond_lengths_ang": {"Si": [2.04]}, "height_over_the_clean_face's_outermost_heavy_atom_ang": 6.0, "binding_energy_eV": {"r²SCAN": 204.61, "HSE06": 204.62, "PBEsol": 204.53}, "shifts": [{"from": "free Si2Cl6's Cl bonded to Si", "eV": {"r²SCAN": -1.85, "HSE06": -1.84, "PBEsol": -1.89}, "initial-state_part_in_r²SCAN_eV": -1.07, "final-state_part_in_r²SCAN_eV": -0.78}], "in_r²SCAN": {"bader_charge_without_and_with_the_hole_e": [-0.73, 0.03], "species'_gain_of_bader_electrons_with_the_hole": 0.11, "range_of_the_like_atoms'_initial-state_shifts_from_this_one_eV": [-0.25, 0.15], "correction_for_the_hole's_images_already_included_eV": 4.32}}, {"line": "Al 2p3/2", "atom": "Al5", "which_is": "surface Al bonded to 3 N, and to Cl of the species", "atoms_like_it_with_itself": 1, "bond_lengths_ang": {"N": [1.87, 1.87, 1.87], "species Cl": [2.23]}, "height_over_the_clean_face's_outermost_heavy_atom_ang": -1.9, "binding_energy_eV": {"r²SCAN": 77.58, "HSE06": 77.51, "PBEsol": 77.39}, "shifts": [{"from": "the substrate's own line", "eV": {"r²SCAN": 0.15, "HSE06": 0.16, "PBEsol": 0.11}, "initial-state_part_in_r²SCAN_eV": 0.11, "final-state_part_in_r²SCAN_eV": 0.04}], "in_r²SCAN": {"bader_charge_without_and_with_the_hole_e": [2.39, 2.64], "correction_for_the_hole's_images_already_included_eV": 3.5}}, {"line": "N 1s", "atom": "N6", "which_is": "surface N bonded to 2 H, and to Si of the species", "atoms_like_it_with_itself": 1, "bond_lengths_ang": {"H": [1.01, 1.02], "species Si": [1.68]}, "hydrogen_bonds": ["donated to N, 2.01 Å from the H"], "height_over_the_clean_face's_outermost_heavy_atom_ang": 2.8, "binding_energy_eV": {"r²SCAN": 402.74, "HSE06": 402.77, "PBEsol": 402.7}, "shifts": [{"from": "the substrate's own line", "eV": {"r²SCAN": 2.04, "HSE06": 2.01, "PBEsol": 1.86}, "initial-state_part_in_r²SCAN_eV": 0.93, "final-state_part_in_r²SCAN_eV": 1.11}], "in_r²SCAN": {"bader_charge_without_and_with_the_hole_e": [-1.72, -1.46], "correction_for_the_hole's_images_already_included_eV": 4.06}}], "agreement_of_the_functionals": {"shifts_whose_sign_they_agree_on": 6, "shifts_whose_sign_they_disagree_on": 0, "their_mean_span": "0.08 eV, or 4% of the shifts' mean size"}, "clean_face's_top_atoms'_binding_energies_in_r²SCAN_eV": ["N bonded to 2 H and Al, 0.0 Å deep: 401.50", "Al bonded to 4 N, 1.8 Å deep: 77.08", "N bonded to 3 H and Al, 0.0 Å deep: 403.39", "N bonded to 4 Al, 2.5 Å deep: 400.50"], "structure": {"about": "In Å, with z along the outward normal. The atoms with lines are numbered, and the rest of the species and the slab's nearest atoms follow.", "cell_ang": [[10.752, 0.0, 0.0], [-5.376, 9.311, 0.0], [0.0, 0.0, 27.0]], "atoms": ["Si1 0.00 0.00 0.00", "Cl2 -0.65 1.54 -3.65", "Si3 -2.35 0.09 0.16", "Cl4 -2.95 0.23 2.11", "Al5 -0.60 1.55 -5.88", "N6 0.55 -1.09 -1.15", "Cl 0.72 -0.61 1.81", "Cl 0.62 1.94 -0.32", "Cl -3.17 1.69 -0.84", "Cl -3.15 -1.62 -0.64", "H 1.11 -1.88 -0.87", "H 0.15 -1.19 -2.09", "N -1.49 0.00 -6.41", "N -1.49 3.11 -6.42", "N 1.18 1.55 -6.43", "H -2.53 2.82 -3.50", "H 1.34 2.83 -3.40", "H -2.83 0.46 -3.33", "H -0.22 3.98 -3.44", "H -1.36 -1.02 -3.63", "H 1.17 -0.46 -3.66", "H 2.13 0.93 -3.63", "H 1.28 -2.67 -3.56", "Al -1.50 -0.01 -8.30", "H -3.17 -2.24 -3.59", "Al -1.49 3.11 -8.31", "Al 1.20 1.56 -8.32", "N -0.56 -1.58 -3.93", "N -0.60 1.55 -8.92", "Al -3.29 3.12 -5.89", "Al -0.59 -1.56 -5.80", "Al 2.09 -0.01 -5.90", "Al -3.29 -0.02 -5.78", "Al -0.58 4.67 -5.78"]}, "run_times": ["the ground state of a slab in VASP, in PBEsol and then r²SCAN and then HSE06, with its answer to a field (152 atoms): 879 s on 16 vCPUs (AMD EPYC).", "a core hole of a slab in VASP, in PBEsol and then r²SCAN and then HSE06, 6 runs (152 atoms): 519 to 650 s each on 16 vCPUs (AMD EPYC)."]}